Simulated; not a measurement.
{"kind": "the pinning of a ferroelectric domain wall by a point defect", "material": "Hf₀.₅Zr₀.₅O₂ (ordered, in planes that alternate along c)", "phase": "the polar orthorhombic phase (Pca2₁), with its long axis a, its polar and spacer layers of oxygen stacked along b, and its polar axis c. Its non-polar parent is taken as the cubic fluorite", "condition": "on its own relaxed lattice", "wall": "180° wall on (010), with the tetragonal pattern kept and the polar layers in register", "domains": "B is A under the operation (−a,b,−c) about a cation's site of the cubic fluorite. The tetragonal pattern is the oxygen columns' alternating shift along a.", "route": "As the wall moves, each oxygen stays within its own tetrahedron of cations.", "defect": "Gd in place of Hf paired with a vacancy of O, with a charge of +1", "site": "at (0, 0, 0) and (0.25, −0.25, 0.25) of the non-polar parent's cell. The oxygen's site has 3 cation neighbours in A and 3 in B", "method": "Plane-wave PAW DFT at 0 K, with no applied field and no zero-point energy, in our DFT code, whose builds are named with the runs below. The main method is r²SCAN+rVV10, on whose forces the structures were relaxed. The periodic cell has 216 sites and two walls, and is 45 Å long. Its vectors are held at the clean cell's, midway through a step. The defect repeats every 7.3 Å along the wall, one to 53 Å², and every energy is for that area. A uniform background balances its charge, with no correction. Its images make a charged sheet, whose field can attract a wall that is more polarisable than a domain. One wall was put at 4 places, 5.0 Å apart. At each, the defect began on its own site, wherever the switching had carried that, and its diffusion wasn't searched. Deep in a domain the defect lies 13.3 Å or more from either wall. Each time DFT relaxed it, the learned potential PET-MAD then relaxed 11 shaken copies, and DFT tried the lowest other forms that it found, and those from the wall's other places, if any. PET-MAD also relaxed up to 22 starts each time with one nearby oxygen moved by about 1 Å. DFT tried up to three low forms from those, and any like forms from the other places, short of a hop, which lowered none of the structures. Switching carries one part of the defect along, and a wall that leaves it behind wasn't calculated. At its lowest place, the host's moves and any empty site count from a clean cell whose wall lies only about there, which can shift them by 0.1 Å or more. A climbing elastic band joins each place to the next. It began on the clean wall's path, and on another too where PET-MAD found a lower one from other orders of the moving rows. The values in r²SCAN, PBEsol, LDA and HSE06 are single points on the main method's structures, stretched to each one's own lattice, which tend to agree better than separate relaxations would. At this wall the LDA can favour the form halfway through a step, where it usually has no point. So its barriers, which count from a band's ends, can lie far under its highest climbs, as they did by 21 to 69% in three alloys that are rich in Zr. Our DFT code's energies are on a shifted 2×2×1 k-mesh, at a cutoff of 540 eV (510 in HSE06). Its search for lower electronic states was on for each of those points, which were closed shells, without spin. Gd's 4f shell is held in the core, as in a 3+ ion.", "numerical_checks": "For 55 cases in AlN, GaN and ZnO, a cell of 1.5 or 2 times the area, with longer columns, changed 54 bindings by 0.012 eV on average (7% of their mean size, and 0.15 eV at most, though some under 0.04 eV rose by half or more), and one by 0.22 eV, or 46% (GaN's N vacancy with a charge of +3, which took another form in the wider cell). But the barrier through the defect, less the clean wall's, fell in 46 of the 47 that have one, on average by about 100% of its mean size, and in nine enough to change its sign. For three defects in PbTiO₃, at 2.25 times the area, those two changes were 27% and 87%. For six at HfO₂'s Pbca wall, at twice the area, they were 7% and 104%, and for a charged vacancy the second changed sign. At another of HfO₂'s (010) walls three bindings fell by 8 to 38%, most for a charged vacancy that had held the wall partway through a step. So barriers, and such bindings, hold only for the cell that is named. Other walls of fluorites, and the niobates, hadn't been compared so. In 16 cases VASP's bindings on the same structures differed by 4% on average. Three times as many shaken copies changed none of 15 defects in AlN, HfO₂ and PbTiO₃ by over 1 meV, but shakes can miss a lower form altogether. Only fluorites can have had such starts, and the method says if they did. ", "series": ["The 180° wall on (010), with the tetragonal pattern kept and the polar layers in register, moving so that each oxygen stays within its own tetrahedron of cations, in Hf₀.₅Zr₀.₅O₂ (ordered, in planes that alternate along c), on its own relaxed lattice, with a defect at (0, 0, 0) and (0.25, −0.25, 0.25) of the non-polar parent's cell, in a supercell of 216 sites, changing the defect", "The 180° wall on (010), with the tetragonal pattern kept and the polar layers in register, moving so that each oxygen stays within its own tetrahedron of cations, with Gd in place of a cation paired with a vacancy of O, with a charge of +1, at (0, 0, 0) and (0.25, −0.25, 0.25) of the non-polar parent's cell, in a supercell of 216 sites, changing the crystal"], "lab_check": "No measured wall energy, barrier or binding energy was found for HfO₂ or ZrO₂, so these values are unchecked. Of the first twelve 180° walls calculated in Hf₀.₅Zr₀.₅O₂, the main method's lowest is the one that is locally Pbca, which is the one that has been imaged (PMC8814215). That is a weak test, since earlier calculations agree. A preprint's line scans find more La at two of HfO₂'s walls than in the domains (arXiv:2603.15041), and our mark, set beforehand, was that La paired with a vacancy binds by over 0.05 eV at more than half of the walls. It does so at four of the six that were calculated, one of them by only 0.07 eV, and the other two give no binding, since the vacancy hops. That too is weak, as it tests only a sign, and our rule for telling a hop was settled after those runs.", "doubts": ["The defect's own distortion blurs where the wall lies, so the wall's places are only numbered, as the bands join them. A wall can slide as it relaxes, and several starts can end as one, so the numbered places needn't be those where it was put, nor evenly spaced.", "Some of these results are doubtful; see the notes after them."], "frame": "The wall lies in the xy plane, with the domain A above it and B below, and a step moves it upwards, so that B grows. From the non-polar parent, A's cations are shifted against its anions towards +x, and B's towards −x, and at a 90° wall both towards +z as well. A row is a line of atoms along x.", "meanings": "The binding energy is how far the lowest of the wall's places lies below the defect deep in the domain that it prefers. It's about zero or negative for a defect that repels the wall. It's counted from the named site, and another may be far lower even in a domain.", "binding_energy_eV": {"r²SCAN+rVV10": 0.347, "r²SCAN": 0.309, "PBEsol": 0.32, "LDA": 0.345, "HSE06": 0.311}, "energy_deep_in_B_less_that_deep_in_A_eV": {"r²SCAN+rVV10": 0.346, "r²SCAN": 0.275, "PBEsol": 0.272, "LDA": 0.395, "HSE06": 0.288}, "clean_wall's_barrier_eV": {"r²SCAN+rVV10": 0.141, "r²SCAN": 0.158, "PBEsol": 0.127, "LDA": 0.08, "HSE06": 0.145}, "in_r²SCAN+rVV10": {"clean_wall_energy_mJ_per_m2": 368, "single_domain": {"lattice_Å": {"a": 5.251, "b": 5.039, "c": 5.063}, "change_of_polarisation_as_the_wall_passes_by_Berry_phases_µC_per_cm2": 107.8}, "deep_in_A": {"Gd in place of Hf": {"distances_to_the_nearest_counter_ions_Å": [2.22, 2.28, 2.3, 2.31, 2.31, 2.42, 2.54, 3.26], "Bader_charge": 2.2}, "a vacancy of O": {"distances_of_the_nearest_counter_ions_from_the_empty_site_Å": [2.17, 2.2, 2.23, 3.36]}, "from_the_first_part_to_the_second_Å": [0.71, 1.87, -0.92], "furthest_move_of_a_host_atom": "O, by 1.39 Å"}, "deep_in_B": {"Gd in place of Hf": {"distances_to_the_nearest_counter_ions_Å": [2.19, 2.25, 2.27, 2.31, 2.33, 2.34, 2.35, 3.5], "Bader_charge": 2.2}, "a vacancy of O": {"distances_of_the_nearest_counter_ions_from_the_empty_site_Å": [2.32, 2.35, 2.39, 3.25]}, "from_the_first_part_to_the_second_Å": [1.83, 2.06, -1.72], "furthest_move_of_a_host_atom": "Zr, by 0.29 Å"}, "at_the_lowest_of_the_wall's_places": {"Gd in place of Hf": {"distances_to_the_nearest_counter_ions_Å": [2.19, 2.32, 2.34, 2.35, 2.36, 2.38, 2.45, 3.37], "Bader_charge": 2.21}, "a vacancy of O": {"distances_of_the_nearest_counter_ions_from_the_empty_site_Å": [2.07, 2.23, 2.28, 3.09]}, "from_the_first_part_to_the_second_Å": [0.88, 1.88, -0.95], "furthest_move_of_a_host_atom": "O, by 1.17 Å"}}, "from_the_last_filled_level_to_the_first_empty_one_on_the_k-mesh_deep_in_A_deep_in_B_and_at_the_lowest_place_eV": {"about": "The charged sheet bends the bands across this cell, which can narrow these by 1 eV or more, and in a squat cell its images can widen them. So they're neither the crystal's gap nor a lone defect's level.", "r²SCAN+rVV10": [3.69, 3.11, 3.88], "HSE06": [4.76, 4.14, 4.96], "with_the_walls_and_no_defect": {"r²SCAN+rVV10": 4.5, "HSE06": 5.62}}, "structure_in_r²SCAN+rVV10": {"about": "The atoms within 3.9 Å of the first-named part of the defect at the lowest of the wall's places, in Å from it.", "atoms": ["Gd 0.000 0.000 0.000", "O -1.394 -1.116 1.276", "O 1.225 -1.485 1.291", "O 1.313 1.367 1.369", "O -1.421 1.232 -1.408", "O -1.138 -1.652 -1.242", "O 1.439 -1.398 -1.287", "O -1.280 1.526 1.421", "O 1.086 0.970 -3.043", "O 3.139 1.005 -0.878", "Zr 2.408 -0.040 2.594", "Zr -2.485 -2.528 0.217", "Hf -0.051 -2.425 2.603", "Zr -2.630 -0.218 -2.432", "Zr 2.655 -0.149 -2.456", "Zr -2.491 2.657 0.126", "Zr 2.572 -2.594 0.126", "Hf 0.131 -2.627 -2.562", "Zr -2.633 -0.013 2.573", "O 0.665 -0.657 3.564", "Hf -0.065 2.665 -2.618", "Zr 2.578 2.723 0.217", "Hf -0.067 2.823 2.539"]}, "notes_on_the_results": {"doubts": ["Deep in A the defect shifted 1 of the rows beside it by over a third of a reversal.", "Band 1 has a well on its way. Between its images the highest climbs, upwards and downwards, are 0.05 and 0.64 eV in r²SCAN+rVV10, while the other values count only its top and its ends."]}, "run_times": ["r²SCAN+rVV10 relaxation of the unit cell in our DFT code, with starts or steps proposed by the learned potential PET-MAD, and its Berry phases (12 atoms): 55 s on 8 vCPUs (AMD EPYC).", "r²SCAN+rVV10 relaxations and elastic bands of a clean wall in our DFT code, with starts or steps proposed by the learned potential PET-MAD (108 atoms): 3,581 s on 8 vCPUs (AMD EPYC).", "r²SCAN+rVV10 single points in our DFT code, with a search for lower electronic states (108 atoms): 784 s on 8 vCPUs (AMD EPYC).", "r²SCAN+rVV10 relaxations and elastic bands of the clean wall in the defect's cell, in our DFT code, with starts or steps proposed by the learned potential PET-MAD (216 atoms): 1,965 s on 32 vCPUs (AMD EPYC).", "r²SCAN+rVV10 relaxations of the defect with the wall at one place, in our DFT code, with starts or steps proposed by the learned potential PET-MAD, 6 runs (215 atoms): 437 to 990 s each on 16 vCPUs (AMD EPYC, Intel Xeon).", "r²SCAN+rVV10 relaxations in our DFT code, where the defect's forms at the wall's places differed, from each other's, 2 runs (215 atoms): 1,958 to 7,893 s each on 16 vCPUs (AMD EPYC, Intel Xeon).", "a search by the learned potential PET-MAD for forms of the defect with one anion moved far, and r²SCAN+rVV10 relaxations in our DFT code of any low ones, 6 runs (215 atoms): 311 to 597 s each on 16 vCPUs (AMD EPYC, Intel Xeon).", "r²SCAN+rVV10 elastic bands of one step of the wall, in our DFT code, with starts or steps proposed by the learned potential PET-MAD, 2 runs (215 atoms): 4,504 to 9,610 s each on 16 vCPUs (Intel Xeon).", "r²SCAN+rVV10 single points in our DFT code, with a search for lower electronic states, 2 runs (215 to 216 atoms): 1,004 to 2,926 s each on 16 vCPUs (AMD EPYC, AMD EPYC 9755).", "r²SCAN relaxation of the unit cell in our DFT code, with starts or steps proposed by the learned potential PET-MAD, and its Berry phases (12 atoms): 61 s on 8 vCPUs (AMD EPYC).", "r²SCAN single points in our DFT code, with a search for lower electronic states, 2 runs (215 to 216 atoms): 987 to 3,832 s each on 16 vCPUs (AMD EPYC, Intel Xeon Platinum 8488C).", "PBEsol relaxation of the unit cell in our DFT code, with starts or steps proposed by the learned potential PET-MAD, and its Berry phases (12 atoms): 62 s on 8 vCPUs (AMD EPYC).", "PBEsol single points in our DFT code, with a search for lower electronic states, 2 runs (215 to 216 atoms): 329 to 1,646 s each on 16 vCPUs (Intel Xeon, Intel Xeon 6975P-C).", "LDA relaxation of the unit cell in our DFT code, with starts or steps proposed by the learned potential PET-MAD, and its Berry phases (12 atoms): 55 s on 8 vCPUs (AMD EPYC).", "LDA single points in our DFT code, with a search for lower electronic states, 2 runs (215 to 216 atoms): 239 to 1,772 s each on 16 vCPUs (AMD EPYC, Intel Xeon 6975P-C).", "HSE06 relaxation of the unit cell in our DFT code, with starts or steps proposed by the learned potential PET-MAD (12 atoms): 60 s on 8 vCPUs (AMD EPYC).", "HSE06 single points in our DFT code, with a search for lower electronic states (216 atoms): 147 s on one H200.", "HSE06 single points in our DFT code, with a search for lower electronic states (215 atoms): 204 s on one H100."]}